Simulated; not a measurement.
{"formula": "SrNi2Pt", "space_group": "R-3m", "property": "plasma frequency and Fermi velocity", "method": {"name": "r²SCAN", "program": "The DFT code and BoltzTraP2 26.3.1", "known_error": "In our tests on 28 metals, its plasma frequencies missed the measured ones by 13% in the median and were mostly too high, most of all in the magnets Fe and FeSn, at 1.7 and 2.6 times the measured."}, "notes": ["BoltzTraP2 interpolated the bands from 786 irreducible k-points. The sums over the Fermi surface are at 300 K, without spin–orbit coupling. The plasma frequency is Drude's, unscreened. All electrons are taken to have one mean free path λ, which isn't calculated. Correlations that make electrons heavier are left out."], "values": {"plasma_frequency_eV": 3.6, "rms_fermi_velocity_1e5_m_per_s": 3.86, "resistivity_times_mean_free_path_1e-16_ohm_m2": 15.9, "lowest_plasma_frequency_eV": 1.95, "highest_plasma_frequency_eV": 4.19, "resistivity_times_mean_free_path_along_best_axis_1e-16_ohm_m2": 11.4, "resistivity_times_mean_free_path_along_worst_axis_1e-16_ohm_m2": 73.8}, "structure": {"cell": {"a": 4.215, "c": 15.156}, "sites": [["Sr", "3a", 0, 0, 0], ["Ni", "6c", 0, 0, 0.1847], ["Pt", "3b", 0, 0, 0.5]], "relaxed_in": "r²SCAN", "starting_structure": "a calculated one from the Alexandria database"}, "ground_state": {"method": "r²SCAN", "program": "dft", "energy_above_hull_meV_per_atom": 114, "magnetic_order": "none"}, "notes_on_the_results": {"notes": ["The plasma frequency is 4.19 eV in the ab plane and 1.95 along c, with a root mean square of 3.60. On their own k-mesh, these sums have 0.65 states per eV and atom at the Fermi level.", "The resistivity times λ is 11.4 × 10⁻¹⁶ Ω m² in the ab plane and 73.8 along c, with a harmonic mean of 15.9."]}, "run_times": {"this_property": ["r²SCAN single point with band energies, 4 runs (4 atoms, 675 k-points): from 11 s (bands at 133 k-points) to 17 s (bands at 320 k-points) on 4 vCPUs (Intel Xeon), summing to 57 s.", "r²SCAN single point with band energies (4 atoms, 675 k-points, bands at 786 k-points): 6 s on 16 vCPUs (AMD EPYC).", "BoltzTraP2, band interpolation and Boltzmann transport, 3 runs (4 atoms, 4 bands): from 7 s (133 irreducible k-points) to 10 s (299 irreducible k-points) on 4 vCPUs (AMD EPYC), summing to 26 s.", "Together these used 7.1 vCPU-minutes."]}}